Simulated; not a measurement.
{"material": "P4/mmm MnPd(001) on Pm-3m SrMg(100)", "family": "joints between two conductors", "design": {"substrate": "SrMg", "film": "MnPd", "fit": 1}, "method": "One abrupt interface between two stoichiometric slabs in vacuum, at 0 K, with the film strained to the substrate. Indices are on the axes of each space group's standard setting. Each crystal was relaxed beforehand in r²SCAN+rVV10 in VASP. The learned potential PET-MAD ranked its faces and endings, and with D3 chose the arrangement, and but for magnetic metals and some other magnets set the film's thinning and inner displacements and each slab's far face, which DFT holds as they are. r²SCAN+rVV10 in our DFT code (PAW, 480 eV, dipole correction) relaxed up to 6 Å on each side of the interface, and the same atoms of each slab alone, for up to three pairs of endings. The values are those of the pair with the highest work of separation less the cost of its two cuts, which is the potential's less what the bare slabs gain in DFT.", "check_against_measurements": {"summary": "The works were compared with published values for 30 pairs. The 6 pairs of solid elements, whose values rest on estimated surface energies, were 0.27 J/m² off (root mean square), but the 24 of a metal on a carbide, nitride or boride, mostly measured as liquid drops and then raised by 28% (the median by which the solid metals' calculated surface energies exceed their liquids' measured surface tensions), were 1.3 J/m² too high on average, and their differences hardly beat predicting none (1.15 against 1.26 J/m²). The work functions of 41 faces, nearly all of elements, were 0.31 eV off, and 0.11 eV too low on average. Works between other compounds, and the distance, are unchecked. About a fifth of the library was added after this comparison: most of its magnets, ordered alloys and semimetals, every crystal of over 24 atoms, and those with Pr, Nd or a noble gas.", "properties": {"work of separation": {"bar": "missed, with an error in a change of 1.18 J/m², against a bar of 0.45 and 1.44 for predicting no change", "least_change_taken_as_resolved": "1.45 J/m²"}, "contact potential": {"bar": "missed, with an error in a change of 0.41 eV, against a bar of 0.30 and 0.82 for predicting no change", "least_change_taken_as_resolved": "0.45 eV"}}}, "warnings": ["r²SCAN often makes a magnetic metal's moments too large, as it may MnPd's.", "Nothing tests how far the two crystals would react in time, or whether this interface could be grown. Other faces, endings or oxygen contents can give very different values."], "substrate": {"formula": "SrMg", "space_group": "Pm-3m", "lattice_lengths_A": [4.179, 4.179, 4.179], "face": "(100)", "cells_in_the_ending": 1, "outer_planes_before_relaxing": "Mg, Sr at 2.1 Å", "on_the_relaxed_bare_face": "each element's outermost atom lies at a depth of 0.0 Å for Mg and 2.0 Å for Sr", "bare_work_function_eV": 3.46}, "film": {"formula": "MnPd", "space_group": "P4/mmm", "lattice_lengths_A": [2.842, 2.842, 3.6], "face": "(001)", "cells_in_the_ending": 1, "outer_planes_before_relaxing": "Pd₂, Mn₂ at 1.8 Å", "on_the_relaxed_bare_face": "each element's outermost atom lies at a depth of 0.0 Å for Pd and 1.6 Å for Mn", "note": "The lattice lengths are the unstrained crystal's, and the bare levels the strained film's.", "bare_work_function_eV": 4.74}, "fit": "1 cell of MnPd(001) on 1 of SrMg(100), with [1-10] along [010], in 17.5 Å² and 22 atoms; the film is strained by +4.0% and +4.0% in the plane and −4.4% along its normal", "values": {"work_of_separation_J_per_m2": 3.07, "shortest_distance_across_A": 2.6, "contact_potential_eV": 1.28}, "standard_errors": {}, "definitions": {"work_of_separation_J_per_m2": "The energy to part the interface into two relaxed slabs, with the film still strained.", "shortest_distance_across_A": "The shortest distance between an atom of the substrate and one of the film.", "contact_potential_eV": "The film's work function less the substrate's, on the bare faces that join."}, "search": ["the learned potential PET-MAD, with D3's dispersion, relaxed 32 placings of 4 pairs of endings, and has a work of separation of 2.89 J/m² for this one", "SrMg ends, before relaxing and in one cell of its face, in Mg, Sr at 2.1 Å", "MnPd ends, before relaxing and in one cell of its face, in Pd₂, Mn₂ at 1.8 Å", "the potential has no spin, and was given V in place of Mn", "in the search, magnetic MnPd kept its bulk's structure throughout"], "other_endings": ["in the same DFT with SrMg ending in Sr, Mg at 2.1 Å, which ranks 0.95 J/m² behind: contact potential +1.95 eV and work of separation 2.13 J/m², with a bare work function of 2.79 eV for SrMg and Pd–Sr nearest across (its joined cell's furthest atom, of Mg, moved 0.12 Å)", "in the same DFT with MnPd ending in Mn₂, Pd₂ at 1.8 Å, which ranks 1.20 J/m² behind: contact potential +0.79 eV and work of separation 2.02 J/m², with a bare work function of 4.25 eV for MnPd and Mn–Mg nearest across (its joined cell's furthest atom, of Mg, moved 0.68 Å)"], "bonding": "shortest distance across 2.60 Å (Pd–Mg, the film's atom first); contacts within 1.17 times their covalent radii and 0.7 Å of both atoms' shortest: Pd–Mg 22.9 per nm² at 2.60 Å, Mn–Mg 5.7 per nm² at 3.24 Å", "magnetism": ["bulk MnPd is antiferromagnetic, with 4.1 µB on Mn, which came lowest from 6 collinear starts in VASP's r²SCAN before it was relaxed, by 89 meV for each magnetic atom; longer and non-collinear orders weren't tried, and the real crystal's may differ", "in our DFT code's spheres, which differ from VASP's, its magnetic atoms nearest the interface have 4.1 to 4.2 µB on Mn, against 4.1 µB on Mn at the bare face; inside the slab they have 4.2 µB on Mn", "MnPd's cells are counted as magnetic ones, and its slab's moments needn't cancel", "with spins started as in the bulk, the joined cell has 0.3 µB, and its parts 0.0"], "moments_of_the_structures_atoms_bohr_magnetons": [0.05, 0.07, 0.02, -0.0, 0.01, -0.02, 4.37, -4.38, -0.0, -0.0, 4.18, -4.18, -0.0, -0.0, 4.18, -4.18, -0.01, -0.01, 4.14, -4.16, -0.0, -0.0], "structure": {"cell_A": [[4.179, 0.0, 0.0], [0.0, 4.179, 0.0], [0.0, 0.0, 38.4]], "symbols": "Sr Mg Sr Mg Sr Mg Mn Mn Pd Pd Mn Mn Pd Pd Mn Mn Pd Pd Mn Mn Pd Pd", "substrate_atoms": 6, "positions_from_the_learned_potential_A": [[4.18, 0.01, 7.59], [2.09, 2.09, 9.66], [4.18, 4.18, 11.72], [2.09, 2.09, 13.85], [0.0, 0.01, 15.88], [2.09, 2.1, 17.22], [0.0, 0.01, 30.81], [2.09, 2.1, 30.81], [0.0, 2.1, 29.09], [2.09, 0.01, 29.09], [0.0, 0.01, 27.37], [2.09, 2.1, 27.37], [0.0, 2.1, 25.65], [2.09, 0.01, 25.65], [0.0, 0.01, 23.93], [2.09, 2.1, 23.93], [0.0, 2.1, 22.21], [2.09, 0.01, 22.21], [0.0, 0.01, 20.48], [2.09, 2.1, 20.48], [0.0, 2.1, 18.76], [2.09, 0.01, 18.76]], "relaxed_positions_A": [[4.18, 0.01, 7.59], [2.09, 2.09, 9.66], [4.18, 4.18, 11.72], [2.09, 2.09, 13.8], [0.0, 0.01, 15.82], [2.09, 2.1, 17.25], [0.01, 0.01, 30.81], [2.09, 2.1, 30.81], [0.01, 2.1, 29.09], [2.09, 0.01, 29.09], [0.01, 0.01, 27.37], [2.09, 2.1, 27.37], [0.01, 2.1, 25.65], [2.09, 0.01, 25.65], [0.01, 0.01, 23.93], [2.09, 2.1, 23.93], [0.01, 2.1, 22.2], [2.09, 0.01, 22.2], [0.01, 0.01, 20.46], [2.09, 2.1, 20.5], [0.0, 2.1, 18.79], [2.09, 0.01, 18.79]], "largest_force_eV_per_A": 0.04}, "run_times": ["structure search with the learned potential PET-MAD and D3 (22 atoms): 119 s on 16 vCPUs (AMD EPYC).", "r²SCAN+rVV10 relaxation of a slab in our DFT code, 5 runs (16 to 22 atoms): 40 to 260 s each on 16 vCPUs (AMD EPYC).", "r²SCAN+rVV10 single point of a slab in our DFT code, 5 runs (16 to 22 atoms): 42 to 152 s each on 16 vCPUs (AMD EPYC, Intel Xeon).", "r²SCAN+rVV10 relaxation of a slab in our DFT code, 2 runs (6 atoms): 12 to 35 s each on 16 vCPUs (AMD EPYC, Intel Xeon).", "r²SCAN+rVV10 single point of a slab in our DFT code, 2 runs (6 atoms): 11 to 25 s each on 16 vCPUs (AMD EPYC)."]}